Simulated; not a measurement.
{"formula": "Sr3CaSn4O12", "space_group": "Pm", "property": "surface energy and band edges", "of": {"face": "(0 1 1)", "terminations": ["O, with O (out of 3 O) at 0.12 Å and Sr at 0.27 Å beneath it as cut", "2 O (out of 3 O), with Ca at 0.25 Å beneath it as cut"]}, "method": {"name": "r²SCAN on a slab, with HSE06 for the band edges that are marked so", "program": "dft", "known_error": "We haven't tested such a face's values against measurement."}, "notes": ["The cut isn't flat, but goes round some atoms.", "The slab's two sides differ, so its energy and stress are their means, and any pair of numbers is in the order of the terminations.", "The slab is bare and stoichiometric. A learned potential (PET-OMat) chose its cut and starting positions, from which r²SCAN relaxed it, with its middle held. A reconstruction may have been missed.", "The values leave out spin–orbit coupling.", "The remaining notes are on the crystal's structure and ground state.", "The gap in r²SCAN is typically 20 to 30% too narrow, by our tests."], "structure": {"cell": {"a": 5.672, "b": 8.047, "c": 5.721, "beta": 89.93}, "sites": [["Sr", "1a", 0, 0, 0], ["Sr", "1a", 0.4836, 0, 0.4932], ["Sr", "1b", 0.4975, 0.5, 0.5594], ["Ca", "1b", 0.9841, 0.5, 0.0738], ["Sn", "2c", 0.4922, 0.2523, 0.0279], ["Sn", "2c", 0.993, 0.2517, 0.5307], ["O", "1a", 0.5627, 0, 0.0372], ["O", "1a", 0.9206, 0, 0.5507], ["O", "1b", 0.0632, 0.5, 0.4916], ["O", "1b", 0.4007, 0.5, 0.0158], ["O", "2c", 0.2069, 0.2113, 0.244], ["O", "2c", 0.2836, 0.2151, 0.7393], ["O", "2c", 0.708, 0.288, 0.3127], ["O", "2c", 0.787, 0.299, 0.8224]], "relaxed_in": "r²SCAN", "starting_structure": "a calculated one from the Materials Project", "slab": {"atoms": 100, "thickness_A": 23.3, "surface_cell": {"a": 5.67, "b": 9.87, "gamma": 90.0}}}, "values": {"mean_surface_energy_J_per_m2": 1.67, "ionisation_energy_eV": null, "electron_affinity_eV": null, "mean_tensile_surface_stress_averaged_over_directions_N_per_m": -0.4, "outer_atoms_move_out_from_slab_middle_A": [{"O": -0.26}, {"O": -0.29}]}, "ground_state": {"method": "r²SCAN", "program": "dft", "energy_above_hull_meV_per_atom": 8, "magnetic_order": "none"}, "notes_on_the_results": {"notes": ["Once relaxed, the slab seems to have an electric field inside, which tilts its levels from one face to the other. So its levels are unreliable, and aren't given as values.", "The cut breaks 12.5 Sr–O (2.50 to 3.14 Å), 10.7 Sn–O (2.05 to 2.07 Å) and 3.6 Ca–O (2.44 to 2.82 Å) bonds per nm², for the two new faces together."]}, "run_times": {"this_property": ["The learned potential PET-OMat, first guess at the structure, which DFT may not use (20 atoms): 10 s on 4 vCPUs (AMD EPYC).", "The learned potential PET-OMat, screening and relaxations of candidate slabs, 5 runs (at most 128 atoms): from 1.7 min (1 face) to 7.4 min (13 faces) on 16 vCPUs (AMD EPYC), summing to 19 min.", "r²SCAN single point, 20 runs: from 21 s (40 atoms, 9 k-points, cell with vacuum) to 11 min (100 atoms, 60 k-points, cell with vacuum) on 16 vCPUs, summing to 32 min.", "r²SCAN single point, 5 runs (20 atoms): from 16 s (48 k-points) to 42 s (72 k-points) on 4 vCPUs (Intel Xeon), summing to 2.5 min.", "r²SCAN relaxation in a fixed cell, 6 runs (cell with vacuum): from 34 s (40 atoms, 9 k-points, 6 steps) to 96 s (100 atoms, 6 k-points, 7 steps) on 16 vCPUs (Intel Xeon), summing to 5.7 min.", "r²SCAN single point with band energies, 3 runs (cell with vacuum): from 2.1 min (60 atoms, 16 k-points, bands at 38 k-points) to 9.3 min (100 atoms, 12 k-points, bands at 22 k-points) on 16 vCPUs (Intel Xeon), summing to 15 min.", "r²SCAN single point with band energies, 2 runs (20 atoms, bands at 1 k-point): 13 s (32 k-points) and 13 s (36 k-points) on 4 vCPUs (Intel Xeon).", "HSE06 single point (20 atoms, 32 k-points): 26 s on 16 vCPUs (AMD EPYC).", "HSE06 single point, 3 runs (cell with vacuum): from 39 s (40 atoms, 9 k-points) to 2.6 min (60 atoms, 6 k-points) on 16 vCPUs, summing to 5.0 min.", "Together these used 21 vCPU-hours.", "These runs were for 9 cuts of its faces together."]}}